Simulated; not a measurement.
{"formula": "CdInSbTe", "space_group": "R3m", "property": "point defect", "of": {"defect": "interstitial H"}, "method": {"name": "HSE06 supercell at one k-point, with the atoms held where r²SCAN+rVV10 left them after a search in PBEsol, and corrected for its size", "program": "VASP 6.6.1, with our DFT code for the band gap and the permittivities, and pydefect 0.10.1 for the correction", "known_error": "Hydrogen's levels were 0.09 eV from measured ones on average in eight semiconductors."}, "notes": ["Only its likeliest places were calculated, so a lower one may have been missed. Only the nearest neighbours are listed, so longer bonds may be left out.", "A shallow level's depth isn't the hybrid's own, since the model takes its mass and permittivity from the study in r²SCAN.", "The remaining notes are on the crystal's structure and ground state.", "The ground state's two gaps alone don't show whether spin–orbit coupling has inverted the bands.", "Without spin–orbit coupling, a narrow gap in r²SCAN+rVV10 of a compound of Sb, Te, Hg or Tl can be too wide as well as too narrow.", "With spin–orbit coupling a gap in r²SCAN+rVV10 is usually too narrow, unless the bands are inverted, so it needn't be nearer the real one than the gap without."], "caution": "Some of these results are doubtful; see the notes after them.", "values": {"host_band_gap_eV": 0.81, "stable_charges": [1, 0], "transition_levels": [{"charges": "+1/0", "above_valence_band_eV": 0.81, "below_conduction_band_eV": 0.0, "kind": "shallow donor"}]}, "structure": {"cell": {"a": 4.605, "c": 22.666}, "sites": [["Cd", "3a", 0, 0, 0], ["In", "3a", 0, 0, 0.4961], ["Sb", "3a", 0, 0, 0.123], ["Te", "3a", 0, 0, 0.6217]], "relaxed_in": "r²SCAN+rVV10", "starting_structure": "a calculated one, made by putting other elements into a structure from the Materials Project or the Crystallography Open Database and relaxing it with the learned potential PET-OMat"}, "ground_state": {"method": "r²SCAN+rVV10", "program": "our DFT code", "energy_above_hull_meV_per_atom": 17, "magnetic_order": "none"}, "notes_on_the_results": {"notes": ["Charges from +1 to −1 were calculated, in a supercell of 48 atoms whose images lie 12.2 Å apart. There, at one mean-value k-point, away from Γ, VASP relaxed eleven defect structures with PBEsol, and then, with r²SCAN+rVV10, the best at each charge that the defect held. A relaxation stops, often at its first step in the second functional, once it is predicted to gain under 4 meV more in the first or 8 meV in the second, and that gain is counted. One that runs out of steps may have up to 50 meV left. The size correction (after Kumagai and Oba) uses a static permittivity of 13.3 to 13.8 by axis. Across a direct gap of only 0.54 eV that permittivity may be too large, and so the correction too small.", "VASP then ran HSE06 on three of the defect's structures and on the perfect cell, with the atoms held. Those are the states that were stable in r²SCAN or might become so, and the hybrid hasn't tested any other charge. The valence-band top is the perfect cell's highest level, moved by r²SCAN's step from its k-point to the true top, and the gap of 0.8 eV is HSE06's by our DFT code. These values leave out spin–orbit coupling, which narrows the ground state's gap by 0.23 eV.", "As the Fermi level rises through the gap, the defect's charge goes from +1 to 0. (+1/0) is shallow: no deeper state of its electron was found, and a hydrogen-like model with a calculated band mass of 0.067 free-electron masses binds it by under 0.01 eV. No negative state was found to be stable in the gap (though the crossing (+1/−1) lies only 0.28 eV inside the conduction band).", "Counting from the valence-band top, the study from r²SCAN+rVV10's energies, in the same gap, has (+1/0) shallow, under 0.01 eV from the conduction-band bottom by a hydrogen-like model.", "At a charge of +1, it has 1 Sb at 1.75 Å and 1 Cd at 2.08 Å."]}, "run_times": {"this_property": ["Our DFT code, r²SCAN single point, 2 runs (4 atoms): 4 s (64 k-points) and 8 s (256 k-points) on 4 vCPUs (Intel Xeon 6975P-C).", "Our DFT code, r²SCAN single point with band energies, 3 runs (4 atoms, 196 k-points): from 5 s (bands at 3 k-points) to 24 s (bands at 98 k-points) on 4 vCPUs, summing to 34 s.", "Our DFT code, HSE06 single point (4 atoms, 108 k-points): 27 s on 16 vCPUs (AMD EPYC).", "Our DFT code, r²SCAN DFPT Γ-point phonons, permittivity and Born charges with their ground state (4 atoms, 256 k-points, further k-points of its own for the field's response): 2.1 min on 4 vCPUs (Intel Xeon 6975P-C).", "pydefect, finite-size charge corrections, 13 runs: 2 to 3 s each on 4 vCPUs (AMD EPYC), summing to 27 s.", "Its runs, timed or not, include those on the perfect crystal, and the semilocal search for the defect's structures."]}}